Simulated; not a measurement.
{"formula": "BaSbO2I", "space_group": "Cmcm", "property": "effective masses", "method": {"name": "r²SCAN+rVV10 without spin–orbit coupling or phonons, as the bare bands' conductivity masses, averaged over each edge's carriers at 300 K", "program": "The DFT code and BoltzTraP2 26.3.1", "known_error": "In our tests against HSE06 with spin–orbit coupling, r²SCAN's mean masses were 8% off for the electrons of 12 semiconductors and 13% off for the holes of nine, which were mostly too light."}, "notes": ["A carrier's mass is the harmonic mean over directions.", "The distance to the next band is the least at one k-point, among the states within 0.1 eV of the edge.", "Spin–orbit coupling on its heavy atoms can change the masses markedly.", "Values are capped at 50 mₑ. A heavier mass is only rough, and the interpolation's noise can make it far too light.", "Coordinates of k are in the reciprocal axes of the conventional cell.", "The remaining notes are on the crystal's structure and ground state.", "The gap in r²SCAN+rVV10 is typically 20 to 30% too narrow, by our tests."], "structure": {"cell": {"a": 6.032, "b": 14.195, "c": 5.642}, "sites": [["Ba", "4c", 0, 0.1075, 0.25], ["Sb", "4c", 0, 0.4369, 0.25], ["O", "8e", 0.2875, 0, 0], ["I", "4c", 0, 0.75, 0.25]], "relaxed_in": "r²SCAN+rVV10", "starting_structure": "a calculated one, made by putting other elements into a structure from the Materials Project or the Crystallography Open Database and relaxing it with the learned potential PET-OMat"}, "values": {"electron_mass_mₑ": 0.72, "electron_masses_by_direction_mₑ": {"along c": 0.58, "along b": 0.73, "along a": 0.92}, "electron_density_of_states_mass_mₑ": 1.1, "effective_density_of_conduction_states_at_300_K_per_cm3": 2.8e+19, "conduction_bottom_at": "near k = (0.27, 0, 0)", "distance_to_the_next_conduction_band_eV": 0.54, "hole_mass_mₑ": 2.6, "hole_masses_by_direction_mₑ": {"along a": 1.5, "along c": 1.9, "along b": "over 50"}, "hole_density_of_states_mass_mₑ": 4.4, "effective_density_of_valence_states_at_300_K_per_cm3": 2.3e+20, "valence_top_at": "near k = (0.53, 0, 0)", "distance_to_the_next_valence_band_eV": 0.84}, "ground_state": {"method": "r²SCAN+rVV10", "program": "dft", "energy_above_hull_meV_per_atom": 0, "magnetic_order": "none"}, "notes_on_the_results": {"notes": ["Holes, whose edge lies at a point near k = (0.53, 0, 0): 1.53 mₑ along a, 1.95 along c and 110 along b, with a harmonic mean of 2.55. Their density-of-states mass, with all bands and valleys, is 4.42 mₑ. At the edge's own wavevector, the next band lies 1.41 eV lower. Among the states within 0.1 eV of the edge, that vertical distance falls to about 0.84 eV."]}, "run_times": {"this_property": ["r²SCAN+rVV10 single point with band energies, 2 runs (10 atoms, 36 k-points): 7 s (bands at 1 k-point) and 13 s (bands at 42 k-points) on 4 vCPUs.", "r²SCAN+rVV10 single point with band energies, 4 runs (10 atoms, 36 k-points): from 10 s (bands at 222 k-points) to 14 s (bands at 320 k-points) on 16 vCPUs (AMD EPYC), summing to 48 s.", "BoltzTraP2, band interpolation and Boltzmann transport (10 atoms, 3 bands, 484 irreducible k-points): 3 s on 4 vCPUs (Intel Xeon).", "Together these used 14 vCPU-minutes."]}}